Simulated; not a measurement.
{"material": "amorphous Zr₆₁Ta₃₃Nb₆ oxide", "family": "optical oxide films and glasses", "design": {"base": "Zr", "second": "Nb", "second_percent": 6, "third": "Ta", "third_percent": 33, "fourth": null, "fourth_percent": 0}, "nominal_atomic_percent": {"Nb": 1.88, "O": 68.7, "Ta": 10.33, "Zr": 19.09}, "method": "One cell of this glass, which learned potentials quenched from the melt and DFT then relaxed. One cell's values scatter about the glass's. Springs kept the hot anions from pairing. So fast a quench leaves more disorder than a real glass has, and the composition may really crystallise or unmix. VASP then calculated the cells in r²SCAN+rVV10 at one k-point, without spin. A cell counts as relaxed if no force is over 0.15 eV/Å. A learned potential proposes how the ions follow a strain or a field, and directions in which it slides are pinned. That can leave one cell's modulus a fifth too high. The moduli are Voigt's averages, an upper bound. Neighbours are counted within 1.32 times the cation's usual distance to its three nearest anions, and their means are over the cations. The mean bond length averages each kind of bond's median. The formation energy is from the elements' crystals and molecules, whose runs had their own cutoff and k-meshes, with no correction. The electrons' responses are plain r²SCAN's. The spectrum is of independent electrons on a finer mesh, with the empty bands raised by HSE06's shift. Tauc's line is fitted where α is 30,000 to 200,000 per cm, and no gap is given where it ends well below the cells' lowest transitions. The index is at 633 nm, from ε∞ in a finite field, with that spectrum's dispersion.", "check_against_measurements": {"summary": "Against measurements on dense films and bulk glasses of oxides and oxynitrides, this method's mean error, and its root-mean-square error in a change, were: density 1% low and 5% (45 cases); Young's modulus 18% low and 21% (29 cases); index 1% high and 3% (34 cases); dielectric constant κ 3% low and 37% (76 cases); Tauc gap 13% low and 23% (31 cases, and 1 with no value). Over amorphous materials of all sorts, they were 1% high and 2% for 50 bond lengths, and 1% high and 13% for 53 coordination numbers. No formation energy or thermal conductivity was compared.", "properties": {"density": {"bar": "met", "least_change_taken_as_resolved": "12%"}, "Young's modulus": {"bar": "missed, with an error in a change of 21% (23% among films), against a bar of 11% and 64% for predicting no change", "least_change_taken_as_resolved": "26%"}, "refractive index": {"bar": "missed, with an error in a change of 4.1% among films, against a bar of 3.5% and 19% for predicting no change", "least_change_taken_as_resolved": "7%"}, "dielectric constant κ": {"bar": "missed, with an error in a change of 37% (45% among films), against a bar of 15% and 90% for predicting no change", "least_change_taken_as_resolved": "57%"}, "Tauc gap": {"bar": "missed, with an error in a change of 23%, against a bar of 9% and 39% for predicting no change", "least_change_taken_as_resolved": "26%"}, "mean bond length": {"bar": "missed, with an error in a change of 2.7% among films, against a bar of 2% and 22% for predicting no change", "least_change_taken_as_resolved": "4%"}, "mean coordination number": {"bar": "missed, with an error in a change of 13% (15% among films), against a bar of 10% and 69% for predicting no change", "least_change_taken_as_resolved": "17%"}}}, "known_limit": "In the comparison with measurements, five of nine films with much La or Zr had a calculated κ of 1.6 to 1.8 times the measured one, though two of LaLuO₃ had a third too little. So a rise in κ that comes from adding either may not be real.", "atoms_in_the_cell": {"Nb": 2, "O": 68, "Ta": 10, "Zr": 19}, "density_g_per_cm3": 6.209, "youngs_modulus_gpa": 117.05, "mean_coordination": 6.097, "mean_bond_length_angstrom": 2.076, "formation_energy_ev_per_atom": -3.386, "static_dielectric_constant": 21.536, "refractive_index": 2.159, "tauc_gap_ev": 4.841, "bulk_modulus_gpa": 94.289, "shear_modulus_gpa": 45.259, "electronic_dielectric_constant": 4.484, "hse06_gap_between_levels_at_gamma_ev": 4.615, "failures": [], "structure_from_the_learned_potential": {"cubic_cell_side_angstrom": 10.915, "positions_angstrom": {"Nb": [[9.551, 0.787, 3.098], [4.967, 6.367, 4.967]], "O": [[5.914, 9.264, 2.52], [3.163, 0.473, 2.281], [4.796, 9.754, 10.19], [5.229, 7.026, 10.147], [2.536, 3.108, 3.931], [7.965, 7.692, 0.324], [8.942, 9.462, 2.691], [10.258, 2.416, 3.466], [7.791, 7.077, 8.958], [8.296, 4.828, 10.337], [0.72, 7.767, 8.337], [7.483, 1.285, 8.323], [9.567, 2.805, 9.556], [10.101, 0.852, 7.299], [7.776, 0.947, 2.599], [6.055, 4.653, 9.511], [7.617, 10.17, 10.282], [5.156, 0.223, 7.558], [8.046, 7.239, 3.173], [5.736, 3.284, 7.365], [7.653, 3.484, 2.317], [1.629, 7.264, 4.61], [1.736, 5.434, 2.066], [1.22, 5.712, 6.939], [0.563, 7.983, 2.163], [4.621, 1.993, 9.608], [10.215, 8.812, 10.523], [9.44, 5.604, 1.782], [3.032, 3.626, 7.78], [5.26, 2.02, 3.563], [3.281, 5.022, 9.965], [9.261, 6.774, 6.359], [5.621, 8.521, 7.815], [6.273, 4.942, 4.335], [10.717, 3.281, 1.063], [6.547, 5.756, 1.51], [2.54, 7.802, 10.208], [3.943, 5.039, 5.878], [5.54, 0.552, 0.955], [5.013, 3.338, 1.239], [10.767, 0.356, 1.752], [0.594, 4.24, 9.311], [6.031, 6.012, 6.925], [0.422, 3.168, 6.732], [1.557, 0.83, 4.526], [3.367, 6.718, 8.003], [7.46, 1.971, 5.583], [2.842, 9.327, 8.085], [7.094, 2.175, 10.742], [0.853, 9.401, 6.168], [0.359, 0.312, 9.738], [3.304, 8.372, 2.117], [2.098, 2.073, 9.787], [3.932, 7.952, 5.735], [2.207, 2.698, 1.371], [8.651, 4.167, 7.361], [4.006, 10.677, 4.899], [6.416, 7.838, 5.086], [2.368, 10.233, 0.153], [0.029, 6.215, 10.675], [0.654, 4.665, 4.609], [8.385, 9.318, 7.733], [7.061, 10.14, 5.235], [3.982, 6.333, 3.479], [8.935, 4.778, 4.477], [9.723, 0.098, 4.941], [1.817, 0.963, 7.302], [3.916, 2.259, 5.784]], "Ta": [[4.17, 8.272, 9.098], [7.927, 5.194, 2.991], [7.329, 8.998, 3.587], [8.561, 8.784, 9.616], [10.14, 4.468, 10.704], [6.424, 2.161, 1.615], [3.457, 1.315, 3.951], [2.118, 7.11, 2.831], [6.808, 6.135, 10.671], [0.562, 0.248, 5.972]], "Zr": [[4.168, 9.912, 1.285], [2.131, 3.929, 5.855], [8.219, 0.446, 6.616], [10.068, 4.94, 6.14], [1.223, 9.335, 9.551], [7.623, 3.336, 8.812], [0.349, 2.195, 8.59], [3.694, 1.675, 7.79], [0.921, 3.734, 2.792], [5.907, 3.092, 5.336], [9.651, 7.689, 1.595], [7.528, 7.364, 6.978], [4.614, 4.972, 8.071], [1.955, 7.682, 6.556], [5.148, 9.615, 6.114], [3.502, 3.29, 10.855], [6.11, 0.538, 9.763], [1.344, 0.965, 0.574], [1.572, 6.067, 9.231]]}}, "structure_relaxed_by_dft": {"cubic_cell_side_angstrom": 10.881, "positions_angstrom": {"Nb": [[9.517, 0.761, 3.082], [4.959, 6.352, 4.948]], "O": [[5.917, 9.203, 2.475], [3.117, 0.406, 2.293], [4.793, 9.715, 10.141], [5.194, 6.999, 10.098], [2.544, 3.148, 3.931], [7.968, 7.666, 0.33], [8.97, 9.397, 2.672], [10.195, 2.412, 3.421], [7.753, 7.066, 8.93], [8.263, 4.821, 10.322], [0.692, 7.764, 8.302], [7.449, 1.282, 8.302], [9.515, 2.799, 9.563], [10.052, 0.879, 7.287], [7.729, 0.878, 2.603], [6.02, 4.63, 9.498], [7.594, 10.148, 10.286], [5.147, 0.216, 7.531], [8.084, 7.178, 3.144], [5.681, 3.247, 7.361], [7.662, 3.441, 2.307], [1.626, 7.227, 4.6], [1.722, 5.405, 2.018], [1.207, 5.7, 6.916], [0.597, 7.973, 2.176], [4.585, 1.991, 9.595], [10.215, 8.801, 10.492], [9.484, 5.48, 1.793], [3.004, 3.62, 7.768], [5.235, 2.035, 3.522], [3.237, 5.024, 9.931], [9.26, 6.782, 6.328], [5.607, 8.494, 7.769], [6.262, 4.927, 4.294], [10.786, 3.173, 0.997], [6.549, 5.74, 1.52], [2.517, 7.809, 10.163], [3.967, 4.992, 5.858], [5.485, 0.559, 0.96], [5.034, 3.374, 1.233], [10.723, 0.314, 1.743], [0.526, 4.28, 9.254], [6.009, 5.993, 6.893], [0.419, 3.135, 6.692], [1.524, 0.88, 4.491], [3.338, 6.701, 7.96], [7.397, 1.949, 5.566], [2.842, 9.314, 8.024], [7.068, 2.156, 10.719], [0.856, 9.407, 6.149], [0.332, 0.344, 9.713], [3.317, 8.314, 2.102], [2.051, 2.135, 9.813], [3.928, 7.923, 5.694], [2.274, 2.655, 1.454], [8.612, 4.189, 7.375], [3.99, 10.67, 4.869], [6.422, 7.782, 5.039], [2.375, 10.244, 0.108], [10.871, 6.226, 10.673], [0.634, 4.661, 4.586], [8.355, 9.298, 7.712], [7.044, 10.084, 5.21], [3.963, 6.264, 3.46], [8.887, 4.728, 4.503], [9.685, 0.101, 4.933], [1.815, 0.97, 7.309], [3.9, 2.247, 5.756]], "Ta": [[4.153, 8.248, 9.047], [7.91, 5.16, 3.003], [7.344, 8.958, 3.545], [8.546, 8.771, 9.605], [10.094, 4.44, 10.72], [6.397, 2.148, 1.636], [3.419, 1.332, 3.915], [2.137, 7.06, 2.822], [6.784, 6.122, 10.636], [0.553, 0.295, 5.964]], "Zr": [[4.158, 9.865, 1.264], [2.121, 3.942, 5.839], [8.18, 0.431, 6.605], [10.038, 4.934, 6.141], [1.219, 9.363, 9.49], [7.587, 3.318, 8.81], [0.342, 2.216, 8.587], [3.703, 1.682, 7.762], [0.912, 3.715, 2.785], [5.861, 3.095, 5.318], [9.69, 7.6, 1.551], [7.514, 7.352, 6.944], [4.589, 4.964, 8.054], [1.928, 7.679, 6.531], [5.127, 9.595, 6.067], [3.495, 3.309, 10.858], [6.086, 0.532, 9.743], [1.329, 0.993, 0.603], [1.54, 6.072, 9.205]]}}, "run_times": ["melt and quench on the learned potential PET-MAD-S 1.6 (with VASP's single points, to correct its pressure), 6 runs (99 atoms): 7,090 to 7,697 s each on 4 vCPUs (AMD EPYC).", "r²SCAN+rVV10 relaxation in VASP, 6 runs (99 atoms): 377 to 1,025 s each on 16 vCPUs (AMD EPYC, Intel Xeon).", "r²SCAN response to a field in VASP, 4 runs (99 atoms): 1,644 to 1,922 s each on 16 vCPUs (AMD EPYC).", "r²SCAN+rVV10 force constants in VASP, 4 runs (99 atoms): 458 to 792 s each on 16 vCPUs (AMD EPYC, Intel Xeon).", "r²SCAN+rVV10 elastic constants in VASP, 6 runs (99 atoms): 741 to 1,479 s each on 16 vCPUs (AMD EPYC, Intel Xeon).", "HSE06 levels in VASP, 4 runs (99 atoms): 213 to 729 s each on 16 vCPUs (AMD EPYC).", "r²SCAN optical spectrum in VASP, 4 runs (99 atoms): 616 to 1,154 s each on 16 vCPUs (AMD EPYC, Intel Xeon)."]}